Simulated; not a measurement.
{"formula": "K3Bi3SnS8", "space_group": "R-3m", "property": "Bader charges", "method": {"name": "r²SCAN+rVV10, with Bader's analysis of the density", "program": "our DFT code", "known_error": "In our tests on over 100 crystals, our DFT code's and VASP's mean charges of an element differed by 0.01 e in the median, and by about 0.3 e at most, in perchlorates, where our DFT code's match a calculation with all the electrons."}, "notes": ["Sites are numbered by element in the order of the structure's list, and are given only where an element's atoms differ by 0.05 e or more.", "A Bader charge is not an oxidation state: in a salt it's usually smaller, and in an alloy it also counts how the atoms share the space.", "Our own script averages the atoms' charges, and gives any maximum of the density on a bond between two like atoms of a non-metal or metalloid to those atoms.", "The values leave out spin–orbit coupling."], "caution": "The crystal's structure or ground state is in some doubt; see the notes after the results.", "values": {"mean_charges_e": {"K": 0.81, "Bi": 1.38, "Sn": 1.7, "S": -1.04}, "charges_of_unlike_sites_e": {"S1": -1.09, "S2": -1.02}, "mean_basin_volumes_Å3": {"K": 21.4, "Bi": 22.2, "Sn": 14.9, "S": 32.0}}, "structure": {"cell": {"a": 8.027, "c": 22.472}, "sites": [["K", "9d", 0.5, 0, 0.5], ["Bi", "9e", 0.5, 0, 0], ["Sn", "3a", 0, 0, 0], ["S", "6c", 0, 0, 0.262], ["S", "18h", 0.1532, 0.8468, 0.0663]], "relaxed_in": "r²SCAN+rVV10", "starting_structure": "a calculated one from the Alexandria database"}, "ground_state": {"method": "r²SCAN+rVV10", "program": "our DFT code", "energy_above_hull_meV_per_atom": 12, "magnetic_order": "none"}, "notes_on_the_results": {"notes": ["The basins leave out 4% of the cell, where the density is under 0.001 electrons per bohr³.", "The remaining notes are on the crystal's structure and ground state.", "Spin–orbit coupling narrows the gap in r²SCAN+rVV10 little, if at all. In our tests on such compounds of Pb, Bi or Po, that gap was typically 20 to 30% narrower than HSE06's, which may itself be too wide."]}, "run_times": {"this_property": ["Our DFT code, r²SCAN+rVV10 single point with Bader charges (15 atoms, 100 k-points): 33 s on 4 vCPUs (Intel Xeon)."]}}